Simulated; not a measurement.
{"formula": "Rb3LiPu2O9", "space_group": "P-3m1", "property": "band gap", "method": {"name": "HSE06, without phonons or spin–orbit coupling", "program": "dft", "known_error": "We have no test on such magnets, and in our tests on four magnetic dioxides of actinides HSE06 missed the measured gap by 0.3 eV on average."}, "notes": ["Spin–orbit coupling, which is left out, splits a partly filled f shell, and may change this gap markedly.", "The remaining notes are on the crystal's structure and ground state.", "A partly filled 5f shell has several states in r²SCAN, and a calculation can end in one that is up to 0.1 eV per atom above the lowest, with another gap and another ranking of the magnetic orders.", "r²SCAN puts the filled 5f levels of plutonium too high and the empty ones too low, so the real gap may be much wider than r²SCAN's, as it was by 1.5 to 2 eV in our tests of three dioxides.", "r²SCAN can choose the wrong magnetic order, or give one to a crystal that really has none."], "caution": "The crystal's structure or ground state is in some doubt; see the notes after the results.", "values": {"band_gap_eV": 2.7, "gap_type": "direct", "valence_top_at": "A", "conduction_bottom_at": "A", "least_direct_gap_eV": 2.7, "band_gap_with_spin_orbit_eV": null}, "structure": {"cell": {"a": 6.006, "c": 7.405}, "sites": [["Rb", "1a", 0, 0, 0], ["Rb", "2d", "1/3", "2/3", 0.3471], ["Li", "1b", 0, 0, 0.5], ["Pu", "2d", "1/3", "2/3", 0.8356], ["O", "3e", 0.5, 0, 0], ["O", "6i", 0.1817, 0.8183, 0.6881]], "relaxed_in": "r²SCAN", "starting_structure": "a calculated one from the Alexandria database"}, "ground_state": {"method": "r²SCAN", "program": "dft", "energy_above_hull_meV_per_atom": 58, "band_gap_eV": 1.58, "band_gap_with_spin_orbit_eV": 1.15, "magnetic_order": "antiferromagnetic"}, "notes_on_the_results": {"notes": ["HSE06 with spin–orbit coupling isn't set up here for magnets. The change that the coupling makes in r²SCAN would leave a gap of 2.28 eV, but what it does to this partly filled shell there needn't hold in HSE06.", "The remaining notes are on the crystal's structure and ground state.", "The ground state's moments on plutonium are the spins alone, without the orbital moments that spin–orbit coupling brings. The real moments on plutonium, and their order, may be quite different, or they may vanish."]}, "run_times": {"this_property": ["HSE06 single point with band energies (15 atoms, 36 k-points, bands at 3 k-points, spin-polarised): 3.3 min on 16 vCPUs (Intel Xeon).", "PBEsol+U single point, 2 runs (15 atoms, 18 k-points, spin-polarised): 16 to 19 s each on 4 vCPUs (Intel Xeon).", "PBEsol+U search for the lowest filling of the orbitals (15 atoms, 18 k-points, spin-polarised, light settings): 15 s on 4 vCPUs (Intel Xeon).", "HSE06 single point (15 atoms, 36 k-points, spin-polarised): 1.8 min on 16 vCPUs (Intel Xeon).", "Together these used 84 vCPU-minutes."]}}